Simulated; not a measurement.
{"formula": "SrCe2PuAs4", "space_group": "P2/m", "property": "relaxed structure and formation energy", "method": {"name": "r²SCAN+rVV10", "program": "dft", "known_error": "On compounds of Pa to Cm in our tests, with or without rVV10, it missed over 50 measured formation enthalpies by 0.07 to 0.08 eV per atom and 147 volumes by 2.2% on average."}, "notes": ["A learned potential took the relaxation's first steps, and DFT finished it. No distortion of lower symmetry was looked for, except any that an order of spins or orbitals brings, so the crystal may be unstable against one.", "The hull is built from a list of measured and predicted phases of these elements, in the same method. Most of those were relaxed by a learned potential and then loosely by DFT, which in a few left the potential's cell as it was.", "In our tests the cohesive energies of Th to Cm missed by up to 1 eV per atom.", "The density takes Pu's mass number as 244.", "The states at the Fermi level are averaged over about 0.1 eV.", "A label such as Ce1 counts that element's sites, in the structure's order.", "Our list of phases has no other structure of this formula, so none was compared.", "r²SCAN leaves the 4f electron of trivalent Ce at the Fermi level, which can make an insulator a metal. A partly filled 4f shell has several states in r²SCAN, and a calculation can end in one that is up to 0.1 eV per atom above the lowest.", "A partly filled 5f shell has several states in r²SCAN, and a calculation can end in one that is up to 0.1 eV per atom above the lowest, with another gap and another ranking of the magnetic orders. In our tests, r²SCAN's volumes for metals with moments on plutonium ran from 6% too small to 10% too large.", "The moments on plutonium are the spins alone, without the orbital moment, which opposes the spin and is usually as large or larger. The real moments on plutonium, and their order, may be quite different, and in many such metals they vanish. With five 5f electrons plutonium's real moment is about 1 μB at most, and with six it is zero, so a larger spin here doesn't mean a larger real moment.", "Plutonium has no stable isotope, so this crystal is radioactive.", "Spin–orbit coupling, which is left out, splits the 5f bands of plutonium, and DFT can miss strong correlation in them, so the real states at the Fermi level may be quite different.", "r²SCAN+rVV10 can give a metal moments that are too large, or that the real one lacks, and can choose the wrong order.", "The moment on Ce is the spin alone, without the orbital moment, which opposes the spin and is usually larger."], "caution": "Some of these results are doubtful; see the notes after them.", "values": {"formation_energy_eV_per_atom": -1.527, "energy_above_hull_meV_per_atom": 9, "cohesive_energy_eV_per_atom": 4.85, "band_gap_eV": 0.0, "states_at_fermi_level_per_eV_per_atom": 0.63, "unenhanced_sommerfeld_coefficient_mJ_per_K2_per_mol_of_atoms": 1.48, "density_g_per_cm3": 6.86, "volume_Å3_per_atom": 27.58, "magnetic_order": "ferrimagnetic", "kind_of_order_is_decided_in_this_method": false, "net_moment_μB_per_formula_unit": 4.26, "dimensions_of_bonding": 3, "is_polar": false, "nearest_neighbours_Å": {"Ce–As": 2.92, "Pu–As": 3.0, "Sr–As": 3.12}, "neighbours": {"Sr": "6 As (2 at 3.12 and 4 at 3.13 Å) [SrAs₆ octahedron, angles 86 to 94°]", "Ce1": "6 As (4 at 3.04 and 2 at 3.05 Å) [CeAs₆ octahedron, angles 86 to 94°]", "Ce2": "6 As (4 at 2.92 and 2 at 2.93 Å) [CeAs₆ octahedron, angles 86 to 94°]", "Pu": "6 As (2 at 3.00 and 4 at 3.01 Å) [PuAs₆ octahedron, angles 86 to 94°]", "As1": "3 Ce (1 at 2.93 and 2 at 3.04 Å), 2 Pu at 3.01 Å and 1 Sr at 3.12 Å", "As2": "3 Ce (2 at 2.92 and 1 at 3.05 Å), 1 Pu at 3.00 Å and 2 Sr at 3.13 Å"}, "lowest_mixture_of_other_formulas": [{"formula": "SrCeAs2", "space_group": "R-3m", "share_of_atoms": 0.4, "formation_energy_eV_per_atom": -1.516, "structure_is_from": "Alexandria"}, {"formula": "CePu5As6", "space_group": "C2/m", "share_of_atoms": 0.3, "formation_energy_eV_per_atom": -1.444, "structure_is_from": "Alexandria"}, {"formula": "SrCe5As6", "space_group": "C2/m", "share_of_atoms": 0.3, "formation_energy_eV_per_atom": -1.655, "structure_is_from": "Alexandria"}], "energy_above_that_mixture_meV_per_atom": 9}, "structure": {"cell": {"a": 7.395, "b": 4.265, "c": 7.415, "beta": 109.37}, "sites": [["Sr", "1a", 0, 0, 0], ["Ce", "1e", 0.5, 0.5, 0], ["Ce", "1g", 0.5, 0, 0.5], ["Pu", "1f", 0, 0.5, 0.5], ["As", "2m", 0.255, 0, 0.7393], ["As", "2n", 0.2656, 0.5, 0.2694]], "relaxed_in": "r²SCAN+rVV10", "before_relaxation": {"source": "a calculated one from the Alexandria database", "space_group": "P2/m", "cell": {"a": 7.361, "b": 4.262, "c": 7.398, "beta": 109.5}, "sites": [["Sr", "1a", 0, 0, 0], ["Ce", "1e", 0.5, 0.5, 0], ["Ce", "1g", 0.5, 0, 0.5], ["Pu", "1f", 0, 0.5, 0.5], ["As", "2m", 0.2555, 0, 0.7412], ["As", "2n", 0.2667, 0.5, 0.2665]]}}, "notes_on_the_results": {"notes": ["Through its 6 As, Sr shares edges with 2 Sr, 6 Ce and 4 Pu, and corners with 6 Ce. Through its 6 As, Ce1 shares edges with 4 Sr, 6 Ce and 2 Pu, and corners with 6 Pu. Through its 6 As, Ce2 shares edges with 2 Sr, 6 Ce and 4 Pu, and corners with 6 Sr. Through its 6 As, Pu shares edges with 4 Sr, 6 Ce and 2 Pu, and corners with 6 Ce.", "The formation energy is relative to fcc Sr (ferromagnetic in r²SCAN+rVV10, unlike the real metal; the moments lower that metal by about 8 meV per Sr atom), fcc Ce, distorted δ-Pu (not its usual form, antiferromagnetic in r²SCAN+rVV10, unlike the real metal) and grey As.", "The magnetic order is undecided, since the lowest states are too close to rank with confidence.", "Its bands and formation energy have no values with spin–orbit coupling, since the run with it ended with other moments than the run without, which may or may not be the coupling's doing. Those runs have no gap, with the coupling or without it."]}, "run_times": {"relaxation_and_ground_state": ["The learned potential PET-OMat, first guess at the structure, which DFT may not use (8 atoms): 6 s on 4 vCPUs (Intel Xeon).", "r²SCAN+rVV10 single point (8 atoms, 48 k-points, spin-polarised): 6.8 min on 4 vCPUs (Intel Xeon).", "r²SCAN+rVV10 single point, 14 runs (spin-polarised): from 33 s (8 atoms, 128 k-points, light settings) to 15 min (16 atoms, 64 k-points, light settings) on 16 vCPUs, summing to 88 min.", "r²SCAN+rVV10 single point (16 atoms, 216 k-points, spin-polarised): 88 min on 32 vCPUs (Intel Xeon).", "r²SCAN+rVV10 relaxation, with its SCF unconverged, 2 runs (spin-polarised): 75 s (8 atoms, 168 k-points) and 19 min (16 atoms, 216 k-points) on 16 vCPUs.", "r²SCAN+rVV10 relaxation (8 atoms, 168 k-points, spin-polarised, 5 steps): 22 min on 16 vCPUs (Intel Xeon).", "r²SCAN+rVV10 relaxation (16 atoms, 216 k-points, spin-polarised, 5 steps): 56 min on 32 vCPUs (Intel Xeon).", "r²SCAN+rVV10 single point, with its SCF unconverged, 3 runs (16 atoms, spin-polarised): from 3.3 min (64 k-points, light settings) to 17 min (216 k-points) on 16 vCPUs (Intel Xeon), summing to 25 min.", "r²SCAN+rVV10 single point with band energies, 3 runs (8 atoms, 432 k-points, spin-polarised): from 1.9 min (bands at 38 k-points) to 7.8 min (bands at 311 k-points) on 16 vCPUs, summing to 16 min.", "r²SCAN+rVV10 single point with density of states (8 atoms, 80 k-points, 640-point k-mesh for the density of states, spin-polarised): 3.4 min on 16 vCPUs (Intel Xeon).", "r²SCAN+rVV10+SOC single point with density of states (8 atoms, 80 k-points, 640-point k-mesh for the density of states): 38 min on 16 vCPUs (Intel Xeon).", "Together these used 134 vCPU-hours."]}}